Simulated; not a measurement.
{"material": "amorphous Ta₅₄Zn₃₀Si₁₆ oxide", "family": "optical oxide films and glasses", "design": {"base": "Ta", "second": "Zn", "second_percent": 30, "third": "Si", "third_percent": 16, "fourth": null, "fourth_percent": 0}, "nominal_atomic_percent": {"O": 66.33, "Si": 5.39, "Ta": 18.18, "Zn": 10.1}, "method": "One cell of this glass, which learned potentials quenched from the melt and DFT then relaxed. One cell's values scatter about the glass's. Springs kept the hot anions from pairing. So fast a quench leaves more disorder than a real glass has, and the composition may really crystallise or unmix. VASP then calculated the cells in r²SCAN+rVV10 at one k-point, without spin. A cell counts as relaxed if no force is over 0.15 eV/Å. A learned potential proposes how the ions follow a strain or a field, and directions in which it slides are pinned. That can leave one cell's modulus a fifth too high. The moduli are Voigt's averages, an upper bound. Neighbours are counted within 1.32 times the cation's usual distance to its three nearest anions, and their means are over the cations. The mean bond length averages each kind of bond's median. The formation energy is from the elements' crystals and molecules, whose runs had their own cutoff and k-meshes, with no correction. The electrons' responses are plain r²SCAN's. The spectrum is of independent electrons on a finer mesh, with the empty bands raised by HSE06's shift. Tauc's line is fitted where α is 30,000 to 200,000 per cm, and no gap is given where it ends well below the cells' lowest transitions. The index is at 633 nm, from ε∞ in a finite field, with that spectrum's dispersion.", "check_against_measurements": {"summary": "Against measurements on dense films and bulk glasses of oxides and oxynitrides, this method's mean error, and its root-mean-square error in a change, were: density 1% low and 5% (45 cases); Young's modulus 18% low and 21% (29 cases); index 1% high and 3% (34 cases); dielectric constant κ 3% low and 37% (76 cases); Tauc gap 13% low and 23% (31 cases, and 1 with no value). Over amorphous materials of all sorts, they were 1% high and 2% for 50 bond lengths, and 1% high and 13% for 53 coordination numbers. No formation energy or thermal conductivity was compared.", "properties": {"density": {"bar": "met", "least_change_taken_as_resolved": "12%"}, "Young's modulus": {"bar": "missed, with an error in a change of 21% (23% among films), against a bar of 11% and 64% for predicting no change", "least_change_taken_as_resolved": "26%"}, "refractive index": {"bar": "missed, with an error in a change of 4.1% among films, against a bar of 3.5% and 19% for predicting no change", "least_change_taken_as_resolved": "7%"}, "dielectric constant κ": {"bar": "missed, with an error in a change of 37% (45% among films), against a bar of 15% and 90% for predicting no change", "least_change_taken_as_resolved": "57%"}, "Tauc gap": {"bar": "missed, with an error in a change of 23%, against a bar of 9% and 39% for predicting no change", "least_change_taken_as_resolved": "26%"}, "mean bond length": {"bar": "missed, with an error in a change of 2.7% among films, against a bar of 2% and 22% for predicting no change", "least_change_taken_as_resolved": "4%"}, "mean coordination number": {"bar": "missed, with an error in a change of 13% (15% among films), against a bar of 10% and 69% for predicting no change", "least_change_taken_as_resolved": "17%"}}}, "atoms_in_the_cell": {"O": 65, "Si": 5, "Ta": 18, "Zn": 10}, "density_g_per_cm3": 6.617, "youngs_modulus_gpa": 97.78, "mean_coordination": 5.212, "mean_bond_length_angstrom": 1.957, "formation_energy_ev_per_atom": -2.708, "static_dielectric_constant": 13.343, "refractive_index": 1.985, "tauc_gap_ev": 4.721, "bulk_modulus_gpa": 83.085, "shear_modulus_gpa": 37.497, "electronic_dielectric_constant": 3.805, "hse06_gap_between_levels_at_gamma_ev": 4.188, "failures": [], "structure_from_the_learned_potential": {"cubic_cell_side_angstrom": 11.013, "positions_angstrom": {"O": [[7.398, 6.959, 1.38], [5.44, 9.573, 0.708], [5.349, 7.645, 2.567], [3.052, 5.541, 5.248], [5.374, 1.497, 8.269], [3.565, 10.825, 10.791], [10.311, 10.575, 2.925], [9.039, 3.537, 5.366], [2.06, 8.679, 9.638], [3.034, 3.821, 0.978], [0.016, 6.412, 7.785], [6.834, 0.483, 5.282], [0.379, 3.458, 10.783], [8.911, 7.504, 6.315], [1.584, 6.421, 1.822], [8.878, 3.524, 2.372], [10.585, 8.156, 4.003], [5.687, 2.48, 3.647], [4.534, 5.056, 2.781], [3.143, 7.884, 0.536], [2.447, 10.112, 6.31], [0.63, 3.849, 2.509], [0.438, 1.408, 7.096], [5.198, 7.312, 7.124], [4.297, 0.52, 4.69], [0.234, 9.15, 7.541], [2.498, 4.155, 7.68], [9.539, 0.173, 0.677], [8.171, 8.986, 0.082], [8.811, 5.109, 0.265], [2.515, 1.774, 9.249], [0.638, 3.665, 5.646], [0.682, 9.446, 0.993], [8.462, 6.83, 9.181], [7.745, 8.621, 3.874], [4.729, 8.954, 5.059], [7.953, 2.856, 10.87], [0.895, 1.035, 1.234], [2.664, 7.952, 4.21], [1.502, 0.136, 4.123], [3.423, 1.502, 2.247], [7.335, 0.501, 9.766], [3.477, 9.976, 2.574], [6.504, 4.348, 1.635], [2.622, 7.343, 6.967], [10.046, 3.823, 8.236], [10.691, 1.884, 4.05], [4.824, 3.68, 9.554], [3.902, 2.689, 6.348], [10.524, 0.382, 9.361], [8.953, 9.66, 8.307], [5.355, 1.956, 0.881], [6.023, 0.003, 2.791], [6.507, 9.616, 7.224], [7.949, 5.858, 3.704], [10.203, 10.627, 5.523], [8.889, 1.327, 7.212], [4.032, 9.439, 8.324], [2.947, 3.236, 3.813], [10.454, 5.648, 4.119], [1.34, 5.917, 10.377], [10.332, 7.132, 1.168], [5.613, 6.251, 4.741], [10.51, 8.031, 9.955], [5.671, 8.236, 9.552]], "Si": [[5.494, 8.642, 7.985], [10.882, 0.265, 4.235], [10.904, 10.805, 1.45], [7.972, 3.933, 1.066], [5.799, 0.934, 4.142]], "Ta": [[8.798, 7.111, 0.097], [8.772, 10.517, 10.109], [6.23, 6.026, 2.854], [9.763, 7.656, 8.078], [1.011, 7.734, 0.217], [4.563, 0.238, 1.387], [4.516, 3.226, 2.299], [4.182, 7.107, 5.514], [9.041, 7.317, 4.449], [10.165, 2.829, 6.734], [3.841, 2.692, 8.38], [4.091, 9.054, 10.383], [10.094, 3.827, 3.773], [2.593, 3.79, 5.617], [3.147, 10.099, 4.481], [2.144, 8.903, 7.695], [1.402, 4.605, 0.907], [10.27, 10.962, 7.436]], "Zn": [[3.484, 7.895, 2.407], [9.585, 3.613, 10.052], [0.983, 6.933, 3.631], [6.211, 2.243, 10.046], [1.317, 5.281, 8.53], [6.711, 0.631, 7.283], [6.81, 8.927, 2.009], [1.615, 1.956, 2.858], [6.69, 9.48, 5.258], [1.011, 1.537, 10.336]]}}, "structure_relaxed_by_dft": {"cubic_cell_side_angstrom": 10.851, "positions_angstrom": {"O": [[7.078, 6.802, 1.416], [5.183, 9.14, 0.851], [5.25, 7.438, 3.17], [2.991, 5.605, 4.761], [5.319, 1.637, 8.049], [3.591, 10.563, 10.463], [10.129, 10.498, 3.025], [8.791, 3.812, 5.436], [2.058, 8.319, 9.487], [2.858, 3.715, 0.882], [0.554, 6.849, 7.653], [6.831, 0.582, 5.084], [0.234, 3.307, 10.604], [8.984, 7.267, 6.239], [1.423, 6.225, 1.843], [8.637, 3.094, 2.253], [10.689, 8.076, 4.111], [5.596, 2.501, 3.483], [4.444, 5.068, 2.485], [3.042, 7.614, 0.567], [2.193, 9.701, 6.177], [0.407, 3.666, 2.538], [0.473, 1.43, 7.005], [5.523, 7.275, 6.739], [4.207, 0.616, 4.631], [0.219, 9.207, 7.661], [2.47, 4.267, 7.477], [9.257, 0.048, 0.816], [7.89, 8.765, 0.169], [8.703, 4.969, 0.376], [2.477, 1.87, 9.079], [0.7, 3.659, 5.538], [0.671, 9.281, 1.099], [8.504, 6.578, 9.035], [7.74, 8.366, 3.82], [4.707, 9.018, 5.054], [7.817, 2.8, 10.478], [0.82, 1.013, 1.245], [2.748, 7.978, 4.096], [1.387, 0.422, 4.239], [3.352, 1.476, 2.083], [6.999, 0.355, 9.783], [3.293, 9.928, 2.526], [6.389, 4.154, 1.542], [3.018, 7.099, 6.637], [10.175, 4.032, 8.022], [10.075, 1.947, 4.419], [4.723, 3.81, 9.422], [4.006, 2.912, 6.165], [10.207, 0.465, 9.361], [8.744, 9.435, 8.251], [5.268, 1.876, 0.755], [5.917, 10.827, 2.694], [6.431, 9.674, 7.104], [8.156, 5.447, 3.452], [9.906, 10.419, 5.576], [8.739, 1.486, 7.186], [3.897, 9.102, 8.073], [2.926, 3.223, 3.635], [10.463, 5.597, 4.095], [1.012, 5.76, 10.27], [10.019, 7.081, 1.35], [5.731, 5.655, 4.752], [10.267, 7.961, 9.963], [5.659, 8.117, 9.311]], "Si": [[5.471, 8.552, 7.734], [10.58, 0.38, 4.363], [10.683, 10.626, 1.527], [7.84, 3.7, 0.975], [5.697, 0.974, 4.019]], "Ta": [[8.61, 6.945, 0.148], [8.507, 10.31, 10.054], [6.21, 5.75, 2.886], [9.677, 7.676, 8.012], [0.96, 7.551, 0.352], [4.467, 0.16, 1.293], [4.433, 3.19, 2.091], [4.409, 7.031, 5.16], [9.174, 7.155, 4.358], [10.033, 2.903, 6.529], [3.776, 2.85, 8.203], [4.0, 8.753, 10.138], [9.615, 3.901, 3.682], [2.625, 3.889, 5.409], [3.039, 10.005, 4.486], [2.033, 8.362, 7.511], [1.198, 4.444, 0.94], [10.15, 0.065, 7.44]], "Zn": [[3.618, 7.937, 2.304], [9.401, 3.589, 9.702], [1.288, 6.68, 3.799], [6.058, 2.217, 9.796], [1.057, 5.09, 8.406], [6.663, 0.821, 7.044], [6.727, 8.753, 2.07], [1.603, 1.908, 2.852], [6.736, 9.414, 5.157], [1.022, 1.502, 10.202]]}}, "run_times": ["melt and quench on the learned potential PET-MAD-S 1.6 (with VASP's single points, to correct its pressure), 6 runs (98 to 101 atoms): 4,174 to 5,023 s each on 4 vCPUs (Intel Xeon).", "r²SCAN+rVV10 relaxation in VASP, 6 runs (98 to 101 atoms): 575 to 3,801 s each on 16 vCPUs (AMD EPYC, Intel Xeon).", "r²SCAN response to a field in VASP, 4 runs (98 to 101 atoms): 1,401 to 2,098 s each on 16 vCPUs (AMD EPYC, Intel Xeon).", "r²SCAN+rVV10 force constants in VASP, 4 runs (98 to 101 atoms): 1,192 to 1,677 s each on 16 vCPUs (AMD EPYC, Intel Xeon).", "r²SCAN+rVV10 elastic constants in VASP, 6 runs (98 to 101 atoms): 1,836 to 3,522 s each on 16 vCPUs (AMD EPYC, Intel Xeon).", "HSE06 levels in VASP, 4 runs (98 to 101 atoms): 198 to 374 s each on 16 vCPUs (AMD EPYC, Intel Xeon).", "r²SCAN optical spectrum in VASP, 4 runs (98 to 101 atoms): 599 to 915 s each on 16 vCPUs (AMD EPYC, Intel Xeon)."]}